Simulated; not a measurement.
{"formula": "CsTlZrF6", "space_group": "P312", "property": "orbital make-up of the electronic states", "method": {"name": "r²SCAN, with Löwdin's projections of the states", "program": "our DFT code", "known_error": "In our tests on 61 crystals, our DFT code and VASP agreed within 0.05 eV on a centre and 1 point on a share nine times in ten, but another choice of orbitals often changes a share by 10 to 60% of itself, and typically moves a centre by 0.1 eV, or by 0.3 for an early metal's d and 0.7 for a metal's p."}, "notes": ["Our DFT code projects the states on free atoms' orbitals, made orthogonal by Löwdin's method, and our own script averages over energy, so counts and shares are approximate.", "A shell's centre is the mean energy of the middle 80% of its filled states, over all its element's atoms, and its marks are the means around their 10% and 90% points. Its count includes its share of the bonds, so a formally empty shell has one too.", "What a shell has below the lowest energy that is counted, as in the 2s bands of N, O and F, is left out, so its count can be short.", "Energies are from the valence-band top, and states are counted down to −12 eV, or −17 for Cs 5p and Tl 6s. A shell may have gaps between its marks, so its centre is a mean and needn't be a level. Weight in a distant band can pull a mark far out, and the centre too.", "The shares of the highest filled and the lowest empty state are means over any states that are degenerate with them. Those within 0.3 eV can differ, since a flatter band nearby can outweigh that state.", "The rest of the states lies in shells that aren't named, such as most elements' outer s, or in no orbital, as between the atoms. Most metals' empty p shells aren't projected on, so their neighbours' counts and shares take in part of that weight.", "The empty d shell of Cs isn't projected on, so the other atoms' shares take in part of that weight.", "These states are calculated without spin–orbit coupling, which would split Cs 5p and Tl 6p.", "The remaining notes are on the crystal's structure and ground state.", "The gap of a halide in r²SCAN is typically 25 to 35% too narrow, by our tests.", "With spin–orbit coupling a gap in r²SCAN is usually too narrow, so it needn't be nearer the real one than the gap without."], "values": {"filled_shells": {"Cs 5p": {"electrons_per_atom": 6.0, "centre_eV": -5.25, "lower_mark_eV": -5.3, "upper_mark_eV": -4.2}, "Tl 6s": {"electrons_per_atom": 1.9, "centre_eV": -1.43, "lower_mark_eV": -3.9, "upper_mark_eV": 0.0}, "Tl 6p": {"electrons_per_atom": 0.3, "centre_eV": -2.66, "lower_mark_eV": -4.3, "upper_mark_eV": -1.8}, "Zr 4d": {"electrons_per_atom": 1.5, "centre_eV": -3.3, "lower_mark_eV": -3.8, "upper_mark_eV": -2.6}, "F 2p": {"electrons_per_atom": 5.6, "centre_eV": -2.25, "lower_mark_eV": -3.5, "upper_mark_eV": -1.5}}, "shares_within_0.3_eV_of_the_valence_band_top_percent": {"Tl 6s": 56, "F 2p": 39, "Zr 4d": 2, "the rest": 3}, "shares_within_0.3_eV_of_the_conduction_band_bottom_percent": {"Tl 6p": 83, "F 2p": 4, "Zr 4d": 2, "the rest": 11}, "shares_of_the_highest_filled_state_percent": {"Tl 6s": 57, "F 2p": 40, "Zr 4d": 2, "the rest": 1}, "shares_of_the_lowest_empty_state_percent": {"Tl 6p": 76, "F 2p": 5, "the rest": 19}}, "structure": {"cell": {"a": 6.649, "c": 5.585}, "sites": [["Cs", "1a", 0, 0, 0], ["Tl", "1d", "1/3", "2/3", 0.5], ["Zr", "1f", "2/3", "1/3", 0.5], ["F", "6l", 0.4162, 0.0797, 0.7022]], "relaxed_in": "r²SCAN", "starting_structure": "a calculated one from the Alexandria database"}, "ground_state": {"method": "r²SCAN", "program": "our DFT code", "energy_above_hull_meV_per_atom": 51, "magnetic_order": "none"}, "notes_on_the_results": {"notes": ["The highest energy at which Cs 5p holds most of the states is −5.15 eV, and the next band begins 1.20 eV above that."]}, "run_times": {"this_property": ["Our DFT code, r²SCAN single point with density of states (9 atoms, 5×5×5 k-mesh, 10×10×10 k-mesh for the density of states): 21 s on 16 vCPUs (Intel Xeon)."]}}